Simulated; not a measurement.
{"formula": "BaHfCuAs3", "space_group": "Cmcm", "property": "Bader charges", "method": {"name": "r²SCAN, with Bader's analysis of the density", "program": "our DFT code", "known_error": "In our tests on over 100 crystals, our DFT code's and VASP's mean charges of an element differed by 0.01 e in the median, and by about 0.3 e at most, in perchlorates, where our DFT code's match a calculation with all the electrons."}, "notes": ["Sites are numbered by element in the order of the structure's list, and are given only where an element's atoms differ by 0.05 e or more.", "A Bader charge is not an oxidation state: in a salt it's usually smaller, and in an alloy it also counts how the atoms share the space.", "Our own script averages the atoms' charges, and gives any maximum of the density on a bond between two like atoms of a non-metal or metalloid to those atoms.", "Electrons between the atoms, as in an electride, count as an atom's unless the density has a maximum there.", "The values leave out spin–orbit coupling."], "structure": {"cell": {"a": 4.142, "b": 15.726, "c": 8.859}, "sites": [["Ba", "4c", 0, 0.2475, 0.25], ["Hf", "4a", 0, 0, 0], ["Cu", "4c", 0, 0.4791, 0.25], ["As", "4c", 0, 0.9019, 0.25], ["As", "8f", 0, 0.3918, 0.598]], "relaxed_in": "r²SCAN", "starting_structure": "a calculated one from the Alexandria database"}, "values": {"mean_charges_e": {"Ba": 1.35, "Hf": 1.86, "Cu": 0.04, "As": -1.08}, "charges_of_unlike_sites_e": {"As1": -1.18, "As2": -1.03}, "mean_basin_volumes_Å3": {"Ba": 28.2, "Hf": 14.3, "Cu": 13.6, "As": 29.4}}, "ground_state": {"method": "r²SCAN", "program": "our DFT code", "energy_above_hull_meV_per_atom": 20, "magnetic_order": "none"}, "run_times": {"this_property": ["Our DFT code, r²SCAN single point with Bader charges (12 atoms, 288 k-points): 1.7 min on 4 vCPUs (Intel Xeon)."]}}